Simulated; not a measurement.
{"material": "amorphous Hf₀.₈Si₀.₂O₂ on monolayer WSe₂", "family": "amorphous insulators on monolayer channels", "design": {"channel": "WSe2", "host": "Hf", "guest": "Si", "share": 0.2, "nitrogen": 0}, "what": "one periodic stack of amorphous Hf₀.₈Si₀.₂O₂ and monolayer WSe₂, with two interfaces", "formula": "Hf32W12H8O84Se24Si8", "method": "A stack is periodic, with one perfect trigonal prismatic sheet of 12 formula units between the two faces of a film of the insulator. The film was melted and quenched alone by the learned potential PET-MAD, with every mass set to 25 u, and four hydrogens on each face, which extra anions balance (two H₂O in an oxide). Restraints kept it within 21 Å, the anions apart, and each hydrogen on an anion near its face. That potential, with D3's dispersion, laid the sheet on the film and set the stack's height. Then r²SCAN+rVV10 relaxed its atoms for up to about eight steps at Γ, and r²SCAN at one other k-point lined up the sheet and the film's middle by the potentials at their atoms. The insulator's edges are medians over 6 cells of the glass alone, which PET-MAD quenched and r²SCAN relaxed. They are from PBE0 with 1/ε∞ of exact exchange, in one snapshot of PET-MAD's zero-point and 300 K vibrations. The sheet is cut from the 2H crystal, as r²SCAN+rVV10 relaxes that. Its edges are the free sheet's in HSE06, each moved as spin–orbit coupling moves r²SCAN's. The code is our DFT code, but for the crystal, the spin–orbit shifts and the glass's ε∞, which are VASP's.", "check_against_measurements": {"summary": "This method failed its check, against 20 barriers for holes by photoemission on MoS₂ and WS₂ of one or more layers. A change of insulator was 1.31 eV off (root mean square), where 0.5 was allowed and predicting no change gives 1.28. The values were 1.0 eV off, and the worst, one each of TiO₂ and ZnO, 2.5 eV. Three changes of channel on silica were 0.95 eV off, against 0.57. Six conduction edges by internal photoemission were from 0.4 eV too low to 1.4 eV too high. These figures are from before hydrogen was tethered to the anions in the melt. The channel's gap, which the barrier for electrons subtracts, is unchecked, as are the density, the permittivity and the bonds.", "properties": {}}, "caveats": ["The barriers rest on the dipoles of the film's faces, which the potential and the assumed amount of hydrogen set, and the standard errors leave that out. The potential feels no long-range field, and nothing keeps a film unpolarised. So a stack's barriers are for the film's middle, between faces whose own can differ by 2 eV. An insulator that is grown on a sheet may meet it quite differently, and its screening of the sheet's gap isn't included.", "A stack has a gap if r²SCAN gives it over 0.3 eV at its one k-point. The others are averaged in, and the mean is unsound if they are the majority.", "By our own rule, a cell is partly crystallised if its cations' strongest Bragg peak is over half a perfect crystal's. Glassy ones have 0.15 to 0.4 of it, and some lie between.", "The hybrid's gaps of these glasses can miss those of real films by about 2 eV either way. Silica's is 9.9 eV against a measured 8.9 (Afanas'ev and Stesmans, 2000).", "The quick quench leaves defects in some films, such as molecules of water, or silicon with under four anions."], "this_stack": {"electron_barrier_ev": 1.372, "hole_barrier_ev": 3.465, "r2scan_gap_at_one_k_point_ev": 2.302}, "mean_of_all_stacks": {"electron_barrier_ev": 1.474, "hole_barrier_ev": 3.362, "percent_with_a_gap": 100.0}, "partly_crystallised": false, "strongest_bragg_peak_of_the_cations": 0.201, "closest_pair_across_without_hydrogen": {"atoms": "Se–O", "angstrom": 3.01}, "hydrogens_on_no_anion": 0, "oxygens_with_two_or_more_hydrogens": 0, "silicons_with_under_four_anions": 0, "quench_ps": 14.4, "structure_from_learned_potential": {"lattice_angstrom": [[11.424, 0.0, 0.0], [-5.712, 9.894, 0.0], [0.0, 0.0, 26.125]], "sites_fractional": [["W", 0.1718, 0.6724, 0.0563], ["Se", 0.8376, 0.3389, 0.9926], ["Se", 0.8373, 0.3392, 0.1201], ["W", 0.3379, 0.006, 0.0563], ["Se", 0.0043, 0.6728, 0.993], ["Se", 0.0048, 0.672, 0.1194], ["W", 0.1715, 0.1728, 0.0564], ["Se", 0.8401, 0.8412, 0.9943], ["Se", 0.8377, 0.8387, 0.1204], ["W", 0.3371, 0.505, 0.0562], ["Se", 0.0044, 0.1721, 0.9928], ["Se", 0.0053, 0.1734, 0.1205], ["W", 0.5044, 0.8397, 0.0566], ["Se", 0.1707, 0.5051, 0.9926], ["Se", 0.1711, 0.5056, 0.12], ["W", 0.5034, 0.3385, 0.056], ["Se", 0.1714, 0.006, 0.9927], ["Se", 0.1721, 0.0068, 0.1204], ["W", 0.671, 0.6723, 0.0567], ["Se", 0.3373, 0.3389, 0.9921], ["Se", 0.338, 0.3394, 0.1201], ["W", 0.8382, 0.0069, 0.0572], ["Se", 0.504, 0.6727, 0.9932], ["Se", 0.5039, 0.6721, 0.12], ["W", 0.6709, 0.1722, 0.0564], ["Se", 0.3382, 0.8394, 0.9926], ["Se", 0.3376, 0.8393, 0.1201], ["W", 0.837, 0.505, 0.0563], ["Se", 0.5046, 0.1723, 0.9924], ["Se", 0.5043, 0.1727, 0.12], ["W", 0.0061, 0.8405, 0.057], ["Se", 0.671, 0.5059, 0.9928], ["Se", 0.6698, 0.5048, 0.1195], ["W", 0.0043, 0.3389, 0.0564], ["Se", 0.6717, 0.0057, 0.9929], ["Se", 0.6706, 0.0061, 0.1205], ["O", 0.4736, 0.4346, 0.6391], ["Hf", 0.5274, 0.9347, 0.4692], ["Hf", 0.5208, 0.502, 0.5565], ["O", 0.3489, 0.916, 0.4503], ["O", 0.4789, 0.4724, 0.412], ["Hf", 0.3072, 0.6091, 0.5758], ["O", 0.2658, 0.8855, 0.6393], ["O", 0.7562, 0.2456, 0.6641], ["O", 0.2615, 0.8339, 0.3465], ["O", 0.659, 0.9474, 0.5292], ["Si", 0.6615, 0.2719, 0.4525], ["O", 0.7064, 0.701, 0.8978], ["O", 0.2451, 0.6133, 0.4494], ["O", 0.5352, 0.7771, 0.4351], ["O", 0.3914, 0.9773, 0.7968], ["O", 0.1462, 0.8906, 0.5115], ["O", 0.73, 0.4612, 0.685], ["O", 0.3287, 0.7851, 0.717], ["Si", 0.3919, 0.8874, 0.668], ["O", 0.2593, 0.0779, 0.4003], ["O", 0.7363, 0.006, 0.6389], ["O", 0.5051, 0.0289, 0.6947], ["Si", 0.1122, 0.7118, 0.3638], ["O", 0.6563, 0.4831, 0.3266], ["Hf", 0.7778, 0.1345, 0.3763], ["O", 0.9162, 0.8707, 0.4841], ["Hf", 0.9823, 0.8632, 0.5555], ["O", 0.3465, 0.4936, 0.5204], ["O", 0.0905, 0.771, 0.4195], ["Hf", 0.0888, 0.4034, 0.657], ["O", 0.618, 0.1441, 0.4926], ["Hf", 0.9308, 0.0081, 0.6356], ["Hf", 0.5008, 0.3539, 0.3654], ["O", 0.3067, 0.1732, 0.6658], ["O", 0.3033, 0.5121, 0.7617], ["O", 0.0679, 0.7238, 0.7087], ["Hf", 0.9183, 0.5127, 0.7268], ["O", 0.4776, 0.4486, 0.7499], ["O", 0.8809, 0.8995, 0.7856], ["O", 0.8363, 0.6379, 0.751], ["O", 0.0813, 0.5582, 0.3699], ["Si", 0.2015, 0.1924, 0.7015], ["O", 0.9958, 0.8391, 0.6388], ["O", 0.955, 0.1954, 0.6633], ["O", 0.5158, 0.2316, 0.6127], ["O", 0.0072, 0.9972, 0.3788], ["Hf", 0.1255, 0.2369, 0.539], ["O", 0.5415, 0.2364, 0.412], ["O", 0.0859, 0.0606, 0.5806], ["Hf", 0.4176, 0.5386, 0.6967], ["O", 0.607, 0.6436, 0.498], ["O", 0.7955, 0.9986, 0.3379], ["Hf", 0.2177, 0.7919, 0.7717], ["O", 0.7579, 0.3409, 0.7658], ["Hf", 0.3142, 0.1035, 0.7979], ["O", 0.8169, 0.3357, 0.5568], ["O", 0.6209, 0.7262, 0.8077], ["Hf", 0.1429, 0.4905, 0.7962], ["O", 0.6558, 0.5115, 0.8314], ["O", 0.0491, 0.6036, 0.7914], ["O", 0.8069, 0.8532, 0.5837], ["O", 0.2277, 0.4034, 0.4196], ["O", 0.157, 0.3622, 0.8408], ["Si", 0.7955, 0.1359, 0.6767], ["O", 0.3291, 0.2196, 0.8534], ["Hf", 0.726, 0.824, 0.4614], ["O", 0.3449, 0.2921, 0.5658], ["O", 0.8236, 0.5877, 0.2273], ["Hf", 0.8202, 0.6395, 0.2973], ["Hf", 0.2031, 0.7406, 0.4911], ["O", 0.2978, 0.2837, 0.3378], ["O", 0.2815, 0.6899, 0.8239], ["O", 0.8482, 0.8226, 0.2992], ["Hf", 0.4059, 0.5736, 0.4501], ["Hf", 0.1448, 0.2126, 0.3963], ["Hf", 0.1014, 0.946, 0.4433], ["O", 0.0628, 0.0517, 0.6969], ["O", 0.9252, 0.1345, 0.5635], ["O", 0.7538, 0.0775, 0.7337], ["Hf", 0.3879, 0.0126, 0.3778], ["O", 0.3921, 0.774, 0.52], ["Hf", 0.7062, 0.3589, 0.6222], ["Hf", 0.9634, 0.8326, 0.7262], ["O", 0.992, 0.2495, 0.3827], ["Si", 0.4017, 0.273, 0.6217], ["O", 0.8211, 0.8714, 0.6941], ["Hf", 0.33, 0.3792, 0.8181], ["O", 0.5693, 0.0234, 0.3939], ["O", 0.2143, 0.3328, 0.6827], ["O", 0.6113, 0.9643, 0.8016], ["O", 0.5555, 0.7275, 0.7052], ["O", 0.8093, 0.2871, 0.4349], ["O", 0.1345, 0.145, 0.4695], ["O", 0.996, 0.6965, 0.3248], ["O", 0.0161, 0.297, 0.4899], ["Hf", 0.0857, 0.7231, 0.6296], ["O", 0.1467, 0.4005, 0.5826], ["O", 0.7333, 0.2308, 0.3227], ["Hf", 0.6932, 0.8623, 0.7531], ["O", 0.2415, 0.2111, 0.7613], ["Hf", 0.8516, 0.5038, 0.522], ["O", 0.0302, 0.4115, 0.7322], ["O", 0.4565, 0.8355, 0.6241], ["O", 0.4533, 0.1635, 0.3202], ["Hf", 0.6475, 0.4413, 0.7619], ["O", 0.2766, 0.5716, 0.6533], ["O", 0.014, 0.5532, 0.4796], ["Hf", 0.5912, 0.1126, 0.7595], ["Hf", 0.8227, 0.1719, 0.5112], ["Hf", 0.0659, 0.4389, 0.4284], ["O", 0.6883, 0.4881, 0.5695], ["O", 0.5053, 0.6454, 0.5942], ["O", 0.1707, 0.6691, 0.5678], ["O", 0.9502, 0.675, 0.5646], ["O", 0.6996, 0.4196, 0.4729], ["O", 0.9853, 0.5142, 0.6497], ["O", 0.1403, 0.9212, 0.7755], ["Si", 0.6083, 0.6165, 0.8497], ["Hf", 0.6241, 0.8491, 0.5939], ["O", 0.501, 0.2283, 0.7688], ["O", 0.7723, 0.0303, 0.4489], ["Si", 0.8569, 0.9035, 0.3509], ["O", 0.7707, 0.7869, 0.3936], ["O", 0.449, 0.5285, 0.8643], ["H", 0.2832, 0.2131, 0.3138], ["H", 0.7952, 0.301, 0.3003], ["H", 0.8931, 0.6224, 0.2015], ["H", 0.5429, 0.1837, 0.3082], ["H", 0.5403, 0.9119, 0.8255], ["H", 0.3722, 0.7042, 0.8226], ["H", 0.6688, 0.742, 0.9195], ["H", 0.8756, 0.8667, 0.8199]]}, "structure_after_r2scan": {"lattice_angstrom": [[11.424, 0.0, 0.0], [-5.712, 9.894, 0.0], [0.0, 0.0, 26.125]], "sites_fractional": [["W", 0.1688, 0.71, 0.0486], ["Se", 0.8351, 0.3772, 0.9849], ["Se", 0.8352, 0.3769, 0.1129], ["W", 0.3353, 0.0437, 0.0488], ["Se", 0.0012, 0.7105, 0.9851], ["Se", 0.0024, 0.7101, 0.1126], ["W", 0.1684, 0.2103, 0.049], ["Se", 0.8369, 0.88, 0.9866], ["Se", 0.8351, 0.8769, 0.1132], ["W", 0.3352, 0.5434, 0.0484], ["Se", 0.0017, 0.2104, 0.9851], ["Se", 0.0027, 0.2116, 0.1132], ["W", 0.5021, 0.877, 0.0488], ["Se", 0.1684, 0.5434, 0.9845], ["Se", 0.1692, 0.5439, 0.1125], ["W", 0.5011, 0.3762, 0.0489], ["Se", 0.1684, 0.0436, 0.9849], ["Se", 0.1694, 0.0443, 0.113], ["W", 0.6685, 0.71, 0.0489], ["Se", 0.3346, 0.376, 0.9846], ["Se", 0.335, 0.3773, 0.1127], ["W", 0.8356, 0.0453, 0.0497], ["Se", 0.5023, 0.7105, 0.9846], ["Se", 0.5016, 0.7099, 0.1126], ["W", 0.6683, 0.2104, 0.049], ["Se", 0.3354, 0.877, 0.9847], ["Se", 0.3352, 0.8768, 0.1126], ["W", 0.8344, 0.5432, 0.049], ["Se", 0.5019, 0.2103, 0.9847], ["Se", 0.5016, 0.2101, 0.1129], ["W", 0.0028, 0.8777, 0.0494], ["Se", 0.6675, 0.5422, 0.9853], ["Se", 0.6673, 0.543, 0.1128], ["W", 0.0021, 0.3773, 0.0488], ["Se", 0.6692, 0.0441, 0.9852], ["Se", 0.6676, 0.0437, 0.1131], ["O", 0.4717, 0.4229, 0.6407], ["Hf", 0.526, 0.9219, 0.4731], ["Hf", 0.5202, 0.4892, 0.5578], ["O", 0.3475, 0.9039, 0.4535], ["O", 0.4769, 0.4593, 0.4136], ["Hf", 0.3079, 0.5981, 0.5778], ["O", 0.266, 0.8756, 0.6413], ["O", 0.756, 0.2378, 0.6679], ["O", 0.2611, 0.821, 0.3493], ["O", 0.6553, 0.9355, 0.5341], ["Si", 0.6599, 0.2601, 0.4557], ["O", 0.728, 0.7155, 0.8902], ["O", 0.243, 0.6, 0.4523], ["O", 0.534, 0.7656, 0.4382], ["O", 0.3952, 0.9688, 0.7982], ["O", 0.1437, 0.8774, 0.5136], ["O", 0.7294, 0.4522, 0.6881], ["O", 0.3296, 0.775, 0.7188], ["Si", 0.392, 0.8758, 0.6693], ["O", 0.2574, 0.0638, 0.4034], ["O", 0.7374, 0.9983, 0.6419], ["O", 0.5075, 0.0166, 0.6957], ["Si", 0.1106, 0.6996, 0.366], ["O", 0.6568, 0.4737, 0.328], ["Hf", 0.7746, 0.1208, 0.3794], ["O", 0.9149, 0.8607, 0.4872], ["Hf", 0.9828, 0.8533, 0.5585], ["O", 0.3449, 0.4787, 0.5218], ["O", 0.0889, 0.7583, 0.4218], ["Hf", 0.0901, 0.3948, 0.6596], ["O", 0.617, 0.1329, 0.4959], ["Hf", 0.9336, 0.0014, 0.638], ["Hf", 0.5027, 0.3435, 0.367], ["O", 0.3078, 0.1635, 0.6689], ["O", 0.3075, 0.5054, 0.7638], ["O", 0.0708, 0.7153, 0.7112], ["Hf", 0.9219, 0.5036, 0.7305], ["O", 0.48, 0.439, 0.7511], ["O", 0.8784, 0.8861, 0.7871], ["O", 0.8401, 0.6291, 0.7538], ["O", 0.0818, 0.5467, 0.3724], ["Si", 0.2041, 0.1843, 0.705], ["O", 0.9995, 0.8311, 0.6412], ["O", 0.956, 0.1877, 0.6661], ["O", 0.5165, 0.2212, 0.6154], ["O", 0.005, 0.9844, 0.381], ["Hf", 0.1251, 0.2266, 0.5409], ["O", 0.5407, 0.2259, 0.415], ["O", 0.0867, 0.0513, 0.5832], ["Hf", 0.4191, 0.5288, 0.6984], ["O", 0.6057, 0.6297, 0.4995], ["O", 0.7909, 0.9833, 0.3417], ["Hf", 0.2198, 0.7828, 0.774], ["O", 0.7635, 0.3361, 0.7692], ["Hf", 0.3186, 0.0965, 0.8014], ["O", 0.8181, 0.3262, 0.5602], ["O", 0.6157, 0.7082, 0.803], ["Hf", 0.1479, 0.482, 0.7993], ["O", 0.6567, 0.5023, 0.8334], ["O", 0.053, 0.5951, 0.794], ["O", 0.8085, 0.8445, 0.5865], ["O", 0.2257, 0.3909, 0.4215], ["O", 0.1663, 0.3563, 0.8438], ["Si", 0.7967, 0.1283, 0.6795], ["O", 0.3408, 0.2181, 0.8558], ["Hf", 0.725, 0.8117, 0.4641], ["O", 0.3436, 0.2782, 0.5678], ["O", 0.8257, 0.5809, 0.2271], ["Hf", 0.8206, 0.6278, 0.2972], ["Hf", 0.2011, 0.7284, 0.4935], ["O", 0.2978, 0.2696, 0.3409], ["O", 0.2851, 0.6818, 0.8264], ["O", 0.8473, 0.8102, 0.3015], ["Hf", 0.4042, 0.5611, 0.4519], ["Hf", 0.1432, 0.2006, 0.3984], ["Hf", 0.0991, 0.9335, 0.4458], ["O", 0.0642, 0.0448, 0.7001], ["O", 0.9251, 0.1237, 0.5665], ["O", 0.7553, 0.0691, 0.7365], ["Hf", 0.3858, 0.9992, 0.3812], ["O", 0.3889, 0.7604, 0.522], ["Hf", 0.7056, 0.3503, 0.6254], ["Hf", 0.9666, 0.8239, 0.7287], ["O", 0.9889, 0.2358, 0.3859], ["Si", 0.4006, 0.2608, 0.6238], ["O", 0.824, 0.8614, 0.6951], ["Hf", 0.3396, 0.3757, 0.821], ["O", 0.5676, 0.0114, 0.3976], ["O", 0.2155, 0.3238, 0.6859], ["O", 0.6081, 0.9475, 0.8022], ["O", 0.5593, 0.7204, 0.7013], ["O", 0.8068, 0.2744, 0.4375], ["O", 0.133, 0.1334, 0.4717], ["O", 0.994, 0.6837, 0.3271], ["O", 0.0136, 0.2845, 0.4926], ["Hf", 0.0862, 0.7124, 0.632], ["O", 0.1471, 0.3895, 0.5852], ["O", 0.7312, 0.2142, 0.3243], ["Hf", 0.6933, 0.8519, 0.7522], ["O", 0.2465, 0.2035, 0.7646], ["Hf", 0.852, 0.493, 0.5252], ["O", 0.036, 0.4049, 0.7349], ["O", 0.4534, 0.8219, 0.625], ["O", 0.4495, 0.1506, 0.3234], ["Hf", 0.6498, 0.4315, 0.764], ["O", 0.2778, 0.5615, 0.6554], ["O", 0.0121, 0.5405, 0.482], ["Hf", 0.5897, 0.0986, 0.7614], ["Hf", 0.8206, 0.1594, 0.5148], ["Hf", 0.0638, 0.4268, 0.4306], ["O", 0.6893, 0.4793, 0.5727], ["O", 0.5052, 0.6334, 0.5945], ["O", 0.1697, 0.6568, 0.5706], ["O", 0.9496, 0.6645, 0.5675], ["O", 0.6991, 0.408, 0.4766], ["O", 0.9856, 0.5041, 0.6526], ["O", 0.1443, 0.9132, 0.7777], ["Si", 0.6146, 0.6131, 0.8491], ["Hf", 0.6257, 0.8367, 0.5988], ["O", 0.5031, 0.2178, 0.7697], ["O", 0.7694, 0.0167, 0.4528], ["Si", 0.8547, 0.8894, 0.3535], ["O", 0.7697, 0.7737, 0.3967], ["O", 0.4575, 0.5287, 0.8668], ["H", 0.2848, 0.1959, 0.3187], ["H", 0.7854, 0.264, 0.2955], ["H", 0.8865, 0.6175, 0.1985], ["H", 0.537, 0.167, 0.3106], ["H", 0.5359, 0.8973, 0.8261], ["H", 0.376, 0.696, 0.8279], ["H", 0.7162, 0.788, 0.9029], ["H", 0.8708, 0.8496, 0.8211]]}, "definitions": "The barrier for holes is the channel's valence edge less the insulator's, and that for electrons is the insulator's conduction edge less the channel's. By our own rule, the glass's valence edge passes over one filled level for every 20 anions, which in oxides usually puts it 0.2 to 0.7 eV under the highest, and with nitrogen can put it further. Its conduction edge passes over up to as many empty levels that are spread over fewer than ten atoms.", "run_times": ["r²SCAN and HSE06 on the channel in our DFT code, 2 runs (3 to 12 atoms): 24 to 45 s each on 16 vCPUs (AMD EPYC, Intel Xeon).", "melt, quench and vibrations of the glass with PET-MAD, 6 runs (105 atoms): 2,193 to 2,435 s each on 4 vCPUs (AMD EPYC).", "r²SCAN relaxation of the glass in our DFT code, 6 runs (105 atoms): 224 to 977 s each on 16 vCPUs (AMD EPYC, Intel Xeon).", "levels of the glass in our DFT code, once with HSE06 and twice with dielectric-dependent PBE0, 6 runs (105 atoms): 405 to 776 s each on 16 vCPUs (AMD EPYC, Intel Xeon).", "melt and quench of the film with PET-MAD, 16 runs (132 atoms): 1,550 to 3,351 s each on 4 vCPUs (AMD EPYC).", "relaxation of the sheet on the film with PET-MAD and D3, 16 runs (168 atoms): 387 to 884 s each on 4 vCPUs (AMD EPYC).", "r²SCAN+rVV10 relaxation of the stack in our DFT code, 15 runs (168 atoms): 100 to 203 s each on 16 vCPUs (AMD EPYC, Intel Xeon).", "r²SCAN+rVV10 relaxation of the stack in our DFT code, with no result as it stopped with an error, 2 runs: 233 to 265 s each on 16 vCPUs (AMD EPYC, Intel Xeon)."]}